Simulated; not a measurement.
{"formula": "Li2BaMg2Si2", "space_group": "R-3m", "property": "Seebeck coefficient against doping and temperature", "of": {"carriers": "holes"}, "method": {"name": "Boltzmann equation at a constant relaxation time, on r²SCAN's bands with spin–orbit coupling", "program": "The DFT code and BoltzTraP2 26.3.1", "known_error": "In our tests on six undoped semimetals at 300 K, it had the wrong sign in four, and missed the measured coefficients by 9 to 177 μV/K. In later tests with the DFT code on ScAs and WSi₂, whose bands overlap by over 1 eV, it had the right signs, and missed their small coefficients by up to 7 μV/K. Our only test on a doped crystal whose bands overlap by over 0.1 eV in r²SCAN was Cu₃SbSe₄, which is really a semiconductor, and there it missed measured coefficients by up to 340 μV/K. Our checks add no k-points between the lines that a note describes, so a value can occasionally be off by several times what they show, above all where many bands cross near an edge, as in a supercell."}, "notes": ["Each mass is that of one parabolic band with as many holes and the same conductivity or Seebeck coefficient. Those are of the holes alone, and count the undoped crystal's own among them.", "The values without an axis are for grains of all orientations side by side.", "While one sign of carrier conducts, the coefficient depends on how the relaxation time changes with energy, and not on its length. The second set of values has scattering in proportion to the density of states, which in doped crystals missed measurements by more, nearly always falling short, and sometimes had the wrong sign. Among undoped semimetals it had the measured sign in CoSi, NbP, NbAs, TaAs and ScAs, but on r²SCAN's bands not in Fe₂VAl.", "Doping only moves the Fermi level in the static crystal's bands, which is crude at 10²¹ per cm³. Phonon drag and polarons are left out, and whether the crystal can be so doped or so heated isn't calculated."], "caution": "Some of these results are doubtful; see the notes after them.", "values": {"net_doping_per_cm3": [1e+18, 1e+19, 1e+20, 1e+21], "seebeck_coefficient_microvolt_per_K": {"300 K": [-19, -15, 29, 24], "600 K": [-26, -22, 18, 55], "900 K": [-28, -26, 3, 80]}, "seebeck_coefficient_with_scattering_by_density_of_states_microvolt_per_K": {"300 K": [-13, -8, 33, -6], "600 K": [-16, -13, 11, 5], "900 K": [-18, -17, -4, 14]}, "seebeck_coefficient_by_axis_microvolt_per_K": {"a": {"300 K": [13, 17, 51, 26], "600 K": [13, 17, 52, 56], "900 K": [11, 14, 42, 84]}, "c": {"300 K": [-87, -86, -53, 8], "600 K": [-110, -109, -87, 44], "900 K": [-119, -118, -105, 58]}}, "conductivity_over_relaxation_time_1e18_per_ohm_m_s": {"300 K": [9.6, 9.5, 10, 42], "600 K": [14, 14, 14, 41], "900 K": [20, 20, 20, 41]}, "conductivity_over_relaxation_time_by_axis_1e18_per_ohm_m_s": {"a": {"300 K": [9.8, 9.8, 12, 55], "600 K": [15, 15, 16, 54], "900 K": [21, 21, 22, 53]}, "c": {"300 K": [9.3, 8.9, 6.3, 15], "600 K": [13, 13, 11, 15], "900 K": [18, 18, 16, 16]}}, "undoped_seebeck_coefficient_microvolt_per_K": {"300 K": -20, "600 K": -26, "900 K": -29}, "undoped_seebeck_coefficient_with_scattering_by_density_of_states_microvolt_per_K": {"300 K": -13, "600 K": -16, "900 K": -18}, "undoped_seebeck_coefficient_by_axis_microvolt_per_K": {"a": {"300 K": 12, "600 K": 12, "900 K": 11}, "c": {"300 K": -87, "600 K": -110, "900 K": -119}}, "undoped_conductivity_over_relaxation_time_1e18_per_ohm_m_s": {"300 K": 9.6, "600 K": 14, "900 K": 20}, "undoped_conductivity_over_relaxation_time_by_axis_1e18_per_ohm_m_s": {"a": {"300 K": 9.8, "600 K": 15, "900 K": 21}, "c": {"300 K": 9.3, "600 K": 13, "900 K": 18}}, "undoped_carriers_of_each_sign_per_cm3": {"300 K": 6.8e+19, "600 K": 1.1e+20, "900 K": 1.7e+20}, "fermi_level_below_the_valence_band_top_eV": {"300 K": [0.06, 0.06, 0.1, 0.36], "600 K": [0.06, 0.07, 0.1, 0.35], "900 K": [0.06, 0.07, 0.1, 0.33]}, "conductivity_mass_in_electron_masses": {"300 K": [0.46, 0.46, 0.47, 0.67], "600 K": [0.49, 0.49, 0.5, 0.69], "900 K": [0.55, 0.55, 0.56, 0.71]}, "seebeck_mass_in_electron_masses": {"300 K": [0.92, 0.91, 0.89, 0.79], "600 K": [0.88, 0.88, 0.87, 0.95], "900 K": [0.89, 0.89, 0.89, 1.0]}, "highest_power_factor_over_relaxation_time_1e10_W_per_m_K2_s": {"300 K": 4.5, "600 K": 12, "900 K": 26}, "doping_at_that_power_factor_per_cm3": {"300 K": 3e+20, "600 K": 1e+21, "900 K": 1e+21}, "seebeck_coefficient_at_that_power_factor_microvolt_per_K": {"300 K": 50, "600 K": 55, "900 K": 80}, "overlap_of_these_bands_eV": 0.11}, "structure": {"cell": {"a": 4.567, "c": 26.178}, "sites": [["Li", "6c", 0, 0, 0.4303], ["Ba", "3a", 0, 0, 0], ["Mg", "6c", 0, 0, 0.1357], ["Si", "6c", 0, 0, 0.2413]], "relaxed_in": "r²SCAN", "starting_structure": "a measured one from the Crystallography Open Database"}, "ground_state": {"method": "r²SCAN", "program": "dft", "energy_above_hull_meV_per_atom": 0, "magnetic_order": "none"}, "notes_on_the_results": {"notes": ["The undoped crystal's own electrons and holes change the coefficient by 10 μV/K or more up to 10²⁰ per cm³ at 300 K, up to 10²⁰ at 600 K and up to 10²⁰ at 900 K, and the second set's often at heavier doping and lower temperature too. Those values, of which some even have their sign reversed, hang on the overlap, and on giving electrons and holes the same relaxation time. r²SCAN can close a real gap. HSE06 gives these bands no gap.", "The bands have an overlap of 0.11 eV, against an overlap of 0.10 eV without spin–orbit coupling. A narrow gap or an overlap can change much with the method, and these results with it.", "Within 0.3 eV of their top, the valence bands have maxima at Γ (one valley) and at Γ (one valley, 0.02 eV lower).", "The sums count the calculated bands' states within 1.2 eV of the band edges, with BoltzTraP2's limit on the Fermi function's argument (fd._FD_XMAX) set to 60. For the second set, our script finds the mean squared velocity at each energy in bins of 0.005 meV, on up to eight randomly shifted k-meshes.", "BoltzTraP2 interpolated the bands from 915 k-points that symmetry leaves distinct, and misses further points near the edges by about 1 meV. The crystal's lattice planes lie up to 8.7 Å apart, so each k-point near a band edge was put on a line of 16 across the zone, at right angles to those planes. As a check, the sums were repeated with lines of half as many, and with a Fourier series that is smoother from one line to the next, and on a coarser mesh of the interpolated bands, each time with other random shifts. That changes the given tables of Seebeck coefficients and conductivities by 2% or less, with a coefficient's size taken as at least 86 μV/K and at most 500.", "If the real crystal has a gap, even HSE06 may leave it too narrow or closed, since the structure was relaxed without one, which can move the bonds that set it.", "The undoped values hang on the overlap, and the coefficient above all on the assumption that electrons and holes have the same relaxation time.", "The highest power factor is sought among the dopings of 10¹⁷ to 10²¹ per cm³ that give the coefficient the carriers' own sign, and leave the Fermi level within 0.5 eV of the overlap. At 600 and 900 K it is still rising at one of those limits. At 300, 600 and 900 K its coefficient is under 100 μV/K in size, so the carriers' own conduction of heat would leave a poor thermoelectric.", "The remaining notes are on the crystal's structure and ground state.", "The ground state's bands, in r²SCAN, touch or overlap only slightly, and that functional can close a real gap."]}, "run_times": {"this_property": ["r²SCAN+SOC single point with band energies, 4 runs (7 atoms, 392 k-points): from 11 s (bands at 126 k-points) to 36 s (bands at 198 k-points) on 16 vCPUs, summing to 74 s.", "r²SCAN+SOC single point with band energies, 3 runs (7 atoms, 392 k-points): from 2.1 min (bands at 192 k-points) to 2.2 min (bands at 193 k-points) on 4 vCPUs (Intel Xeon), summing to 6.5 min.", "BoltzTraP2, band interpolation and Boltzmann transport, 4 runs (7 atoms, 7 bands): from 35 s to 71 s (both of those: 915 irreducible k-points) on 4 vCPUs (AMD EPYC), summing to 3.4 min.", "BoltzTraP2, band interpolation and search for valleys (7 atoms, 7 bands, 344 irreducible k-points): 14 s on 4 vCPUs (AMD EPYC).", "Together these used 60 vCPU-minutes."]}}